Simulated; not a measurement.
{"formula": "K2PtBr6", "space_group": "Fm-3m", "property": "refractive index and optical absorption", "method": {"name": "r²SCAN+rVV10 by independent particles, moved to HSE06's gap, without excitons, local fields, phonons or spin–orbit coupling", "program": "dft", "known_error": "In our tests on 54 crystals with direct gaps over 1.2 eV, it missed the refractive index measured below the gap by 3% on average, while Abbe numbers were about a quarter too high, and absorption near the edge was often only half the measured."}, "notes": ["If p, d or f levels of Pt form a band edge, spin–orbit coupling mixes them, which can brighten a weak or forbidden transition, though not one that parity forbids.", "The onsets share the error of HSE06's gap. In our tests on nine compounds of Pd, Pt or Ir without moments, none an oxide, fluoride or chloride, HSE06 missed the measured gap by 0.3 eV on average, either way.", "The remaining notes are on the crystal's structure and ground state.", "In our tests on compounds of Rh, Ir, Pd, Pt or Au with oxygen or a halogen, the gap in r²SCAN+rVV10 was typically 30 to 50% narrower than HSE06's, which may itself be too wide."], "caution": "Some of these results are doubtful; see the notes after them.", "values": {"refractive_index_at_long_wavelengths": 2.13, "electronic_permittivity": 4.52, "refractive_index_at_589_nm": 2.33, "abbe_number": null, "onset_of_direct_absorption_at_1_per_μm_eV": 2.66, "onset_above_band_gap_eV": 0.67, "onset_of_direct_absorption_at_10_per_μm_eV": 2.84, "direct_absorption_at_589_nm_per_μm": 0, "efficiency_of_an_ideal_solar_cell_0.5_μm_thick_by_direct_absorption_percent": 8.1}, "structure": {"cell": {"a": 10.227}, "sites": [["K", "8c", 0.25, 0.25, 0.25], ["Pt", "4a", 0, 0, 0], ["Br", "24e", 0.2422, 0, 0]], "relaxed_in": "r²SCAN+rVV10", "starting_structure": "a measured one from the Crystallography Open Database"}, "ground_state": {"method": "r²SCAN+rVV10", "program": "dft", "energy_above_hull_meV_per_atom": 0, "magnetic_order": "none"}, "notes_on_the_results": {"notes": ["Every transition is moved up by 0.77 eV, which makes the least direct gap 2.01 eV, as in HSE06. The band gap in HSE06 is 1.98 eV, and without phonons nothing is absorbed between the two.", "The transition across r²SCAN+rVV10's least direct gap, at X, is forbidden or nearly so: its Kane energy 2|p|²/m is under 0.01 eV. The first transition at that point whose mean Kane energy is 1 eV or more lies 0.67 eV higher.", "Direct absorption that is under 1 per μm, but can still matter in a thick piece, begins at the least direct gap of 2.01 eV.", "Up to 9 eV, the mean ε₂, smoothed, has peaks of 5.2 at 3.5 eV and 4.1 at 5.5 eV.", "The index rises by 0.2825 from 656 to 486 nm, for an Abbe number of 4.7, which doesn't count, since the crystal absorbs at or near those wavelengths.", "Sunlight (AM1.5G) offers 14.9 mA/cm² above the band gap of 1.98 eV, of which a film 500 nm thick on a mirror, with no reflection at its front, absorbs 5.3. With only the radiative loss of a perfect absorber with that gap, a film's efficiency would be 8.1%."]}, "run_times": {"this_property": ["HSE06 single point (9 atoms, 4×4×4 k-mesh): 17 s on 16 vCPUs (AMD EPYC).", "r²SCAN+rVV10 single point with independent-particle optics, 2 runs (9 atoms, 4×4×4 k-mesh): 12 s (1 k-point for the optics, 20 empty bands) and 37 s (53 empty bands) on 4 vCPUs (AMD EPYC).", "Together these used 7.8 vCPU-minutes."]}}